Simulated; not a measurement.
{"formula": "WAlSi", "space_group": "Fdd2", "property": "electric field gradients and quadrupole couplings", "method": {"name": "r²SCAN", "program": "dft", "known_error": "In our tests on 74 crystals, 83 quadrupole couplings of various elements lay typically 10% from the measured ones, and within 25% four times in five, though small ones can be far off."}, "notes": ["The gradients are for atoms at rest. Vzz is the tensor's principal value of largest size. A coupling is the size of eQVzz/h, for the isotope's tabulated quadrupole moment Q (Stone, IAEA, INDC(NDS)-0833, 2021).", "Spin–orbit coupling is left out, which can move the gradients at and beside W. In our tests it moved some heavy elements' by next to nothing, and Bi's in Bi₂Se₃ by over half.", "We haven't compared a gradient at W with measurement, so the known error doesn't cover it."], "caution": "Some of these results are doubtful; see the notes after them.", "structure": {"cell": {"a": 4.732, "b": 8.735, "c": 8.228}, "sites": [["W", "8a", 0, 0, 0], ["Al", "8a", 0, 0, 0.3406], ["Si", "8a", 0, 0, 0.6624]], "relaxed_in": "r²SCAN", "starting_structure": "a calculated one from the Alexandria database"}, "values": {"sites": {"W": {"Vzz_1e21_V_per_m2": -16.3, "asymmetry": 0.15}, "Al": {"Vzz_1e21_V_per_m2": -2.3, "asymmetry": 0.02, "Vzz_axis": "at 75° to its shortest bond (to Si)", "isotope": "27Al", "quadrupole_coupling_size_MHz": 8.14, "highest_NQR_line_MHz": 2.44}, "Si": {"Vzz_1e21_V_per_m2": -2.43, "asymmetry": 0.46}}}, "ground_state": {"method": "r²SCAN", "program": "dft", "energy_above_hull_meV_per_atom": 21, "magnetic_order": "none"}, "notes_on_the_results": {"notes": ["Among the atoms of Al, Vzz lies along 2 different directions.", "By Löwdin's projections, Al's p orbital along the axis of Vzz holds 0.84 electrons, and the two across it 0.70 each on average. These counts move charge from anions to cations, so they compare only between sites with like neighbours, and to about 0.03 electron. In our tests an imbalance of under 0.2 electron followed the gradient poorly.", "At W and Si, a coarser mesh of k-points may change the gradient by up to a quarter, or by 0.04 × 10²¹ V/m² where it is small.", "The remaining notes are on the crystal's structure and ground state.", "Another structure of this formula, one built by analogy with a form of MoAlGe, in space group P3_212, lies 21 meV per atom below the crystal."]}, "run_times": {"this_property": ["r²SCAN single point with electric field gradients, 2 runs (6 atoms): 10 s (14×14×14 k-mesh) and 14 s (17×17×17 k-mesh) on 16 vCPUs (AMD EPYC).", "r²SCAN single point (6 atoms, 1,215 k-points): 21 s on 4 vCPUs (AMD EPYC).", "Together these used 7.8 vCPU-minutes."]}}